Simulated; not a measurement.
{"formula": "CdGaSbS", "space_group": "R3m", "property": "phonon spectrum", "method": {"name": "harmonic phonons by finite displacements in r²SCAN+rVV10", "program": "The DFT code for the forces and phonopy 4.13 for the dynamical matrices, with our own scripts for the force constants, their interpolation and the sums", "known_error": "In our tests of r²SCAN on insulators without moments, the highest optical frequency at Γ, without any longitudinal shift, was typically 1.3% from the measured one (91 crystals) and the entropy at 298 K 1.2% (62), with nine in ten within about 6 and 4%, but one soft polar mode was 30% too low. Those tests had phonopy's usual interpolation, and not this one, which hasn't been tested against measurement. It's least sure for the softest sound waves, which it can make too stiff or too soft, and so for the displacements, above all in layers, chains or molecules."}, "notes": ["The force constants are from frozen waves at 4 distinct wavevectors, on a superlattice that is at least 8 Å across.", "The LO–TO splitting is from Born charges and ε∞ found by perturbation theory with r²SCAN.", "The optical frequencies at Γ are without the shift of the longitudinal modes.", "On a superlattice under 10 Å across the displacements may be off by 5% or more, since it has few of the long waves on which they rest.", "The sums over the modes are given whether or not the crystal survives to each temperature, and leave out anharmonicity and thermal expansion.", "An instability between the calculated wavevectors could be missed, as could a weak one to a uniform strain.", "The Debye temperature is that of a Debye spectrum with the same mean frequency, and can lie far from the usual one, which rests on the sound waves.", "Wavevectors q are in the reciprocal axes of the conventional cell.", "The values leave out spin–orbit coupling.", "The remaining notes are on the crystal's structure and ground state.", "Without spin–orbit coupling, a narrow gap in r²SCAN+rVV10 of a compound of Sb, Te, Hg or Tl can be too wide as well as too narrow.", "With spin–orbit coupling a gap in r²SCAN+rVV10 is usually too narrow, so it needn't be nearer the real one than the gap without."], "values": {"has_imaginary_modes": false, "highest_frequency_cm-1": 344, "optical_frequencies_at_gamma_cm-1": [44, 44, 150, 189, 216, 216, 235, 235, 307], "highest_longitudinal_frequency_at_gamma_cm-1": 344, "frequencies_at_zone_boundary_cm-1": {"q = (0, 0, 3/2)": [30, 30, 44, 44, 91, 120, 198, 215, 215, 236, 236, 344], "q = (0, 1/2, 1)": [42, 45, 54, 60, 136, 162, 190, 222, 227, 233, 256, 307], "q = (1/2, 0, 1/2)": [49, 58, 66, 83, 124, 147, 187, 216, 222, 239, 268, 316]}, "dispersion_cm-1": {"(ζ, 0, 0)": {"ζ = 0": [0, 0, 0, 44, 44, 150, 189, 216, 224, 235, 256, 307], "ζ = 3/8*": [44, 54, 56, 83, 117, 152, 182, 223, 224, 236, 263, 312], "ζ = 3/4*": [44, 44, 51, 80, 98, 136, 185, 221, 229, 235, 252, 318], "ζ = 9/8*": [28, 45, 48, 55, 76, 134, 190, 218, 224, 235, 242, 330], "ζ = 3/2": [42, 45, 54, 60, 136, 162, 190, 222, 227, 233, 256, 307]}, "(ζ, ζ, 0)": {"ζ = 0": [0, 0, 0, 44, 44, 150, 189, 216, 224, 235, 256, 307], "ζ = 1/6*": [35, 57, 61, 80, 94, 150, 180, 225, 227, 234, 258, 310], "ζ = 1/4*": [46, 68, 81, 83, 117, 152, 182, 215, 228, 242, 259, 312], "ζ = 1/3*": [50, 60, 84, 94, 124, 154, 184, 208, 230, 248, 254, 311], "ζ = 1/2": [42, 45, 54, 60, 136, 162, 190, 222, 227, 233, 256, 307]}, "(0, 0, ζ)": {"ζ = 0": [0, 0, 0, 44, 44, 159, 190, 216, 216, 235, 235, 344], "ζ = 3/8*": [11, 11, 28, 44, 44, 155, 192, 216, 216, 235, 235, 344], "ζ = 3/4*": [21, 21, 44, 44, 55, 144, 195, 216, 216, 235, 235, 344], "ζ = 9/8*": [27, 27, 44, 44, 78, 130, 197, 216, 216, 236, 236, 344], "ζ = 3/2": [30, 30, 44, 44, 91, 120, 198, 215, 215, 236, 236, 344]}}, "density_of_states": {"bin_width_cm-1": 20, "percent_of_modes": [0, 3, 16, 11, 5, 2, 5, 7, 0, 8, 4, 19, 8, 2, 0, 7, 1, 0]}, "mean_frequency_cm-1": 161, "mean_frequency_by_element_cm-1": {"Cd": 95, "Ga": 175, "Sb": 132, "S": 240}, "debye_temperature_of_the_mean_frequency_K": 308, "widest_gap_cm-1": 39, "branch_groups": [{"branches": 6, "range_cm-1": [0, 162], "kinetic_energy_percent": {"Cd": 45, "Sb": 30, "Ga": 19}}, {"branches": 1, "range_cm-1": [180, 198], "kinetic_energy_percent": {"Sb": 53, "Ga": 27}}, {"branches": 4, "range_cm-1": [208, 268], "kinetic_energy_percent": {"S": 45, "Ga": 34, "Sb": 16}}, {"branches": 1, "range_cm-1": [307, 344], "kinetic_energy_percent": {"S": 77, "Ga": 22}}], "zero_point_energy_meV_per_atom": 29.9, "vibrational_free_energy_meV_per_atom": {"50 K": 29, "100 K": 23, "200 K": 1, "298 K": -33, "600 K": -178, "1000 K": -430}, "vibrational_entropy_J_per_K_mol_atoms": {"50 K": 6.1, "100 K": 14.7, "200 K": 28.1, "298 K": 37.1, "600 K": 54.0, "1000 K": 66.6}, "isochoric_heat_capacity_J_per_K_mol_atoms": {"50 K": 8.9, "100 K": 16.1, "200 K": 21.8, "298 K": 23.4, "600 K": 24.5, "1000 K": 24.8}, "isochoric_specific_heat_at_298_K_J_per_g_K": 0.279, "mean_on_site_force_constant_N_per_m": {"Cd": 79, "Ga": 153, "Sb": 161, "S": 118}, "rms_displacement_along_one_axis_at_298_K_Å": {"Cd": 0.129, "Ga": 0.115, "Sb": 0.109, "S": 0.112}, "rms_displacement_along_one_axis_at_0_K_Å": {"Cd": 0.046, "Ga": 0.045, "Sb": 0.04, "S": 0.053}, "rms_displacement_by_axis_at_298_K_Å": {"Cd": {"c": 0.122, "perpendicular to c": 0.133}, "Ga": {"c": 0.118, "perpendicular to c": 0.113}, "Sb": {"c": 0.108, "perpendicular to c": 0.109}, "S": {"c": 0.108, "perpendicular to c": 0.114}}}, "structure": {"cell": {"a": 4.239, "c": 20.65}, "sites": [["Cd", "3a", 0, 0, 0], ["Ga", "3a", 0, 0, 0.489], ["Sb", "3a", 0, 0, 0.8655], ["S", "3a", 0, 0, 0.3762]], "relaxed_in": "r²SCAN+rVV10", "starting_structure": "a calculated one, made by putting other elements into a structure from the Materials Project or the Crystallography Open Database and relaxing it with the learned potential PET-OMat"}, "ground_state": {"method": "r²SCAN+rVV10", "program": "dft", "energy_above_hull_meV_per_atom": 14, "magnetic_order": "none"}, "notes_on_the_results": {"notes": ["For the interpolation, each force constant, apart from the dipoles' part, which is summed by Ewald's method, is shared among its pair's periodic images, with weights that fall as the seventh power of their distance, and the shares are then adjusted to meet Born and Huang's conditions of rotational invariance and zero stress. That leaves the modes at the superlattice's own wavevectors as they were calculated.", "The zone's boundary is listed only where a wave doubles the cell. The softest mode there has 40% of its kinetic energy on Sb, 28% on Cd and 25% on Ga, and moves the atoms mostly perpendicular to c.", "The dispersion's lines are in the reciprocal axes of the conventional cell, and run from Γ up to the wave that doubles the primitive cell. A point with * is interpolated, which is least sure for the lowest branches, and can make a real mode imaginary, or an imaginary one real. At ζ = 0 the longitudinal modes have their shift for that direction. On a superlattice under 10 Å across, a low mode with * can be off by half or more, as one was in our test of HfVGe."]}, "run_times": {"this_property": ["r²SCAN+rVV10 single point (4 atoms, 512 k-points): 13 s on 4 vCPUs (AMD EPYC).", "r²SCAN+rVV10 single point, 28 runs: from 9 s (4 atoms, 512 k-points) to 22 s (8 atoms, 256 k-points) on 16 vCPUs (AMD EPYC), summing to 7.1 min.", "r²SCAN DFPT permittivity and Born charges with their ground state (4 atoms, 392 k-points, further k-points of its own for the field's response): 37 s on 16 vCPUs (AMD EPYC).", "phonopy, phonon spectrum and thermal properties from given force constants (4 atoms): 2 s on 4 vCPUs (Intel Xeon).", "phonopy, phonon spectrum and thermal properties from given force constants (4 atoms): 2 s on 1 vCPU (Intel Xeon).", "phonopy, phonon density of states from given force constants (4 atoms): 1 s on 1 vCPU (Intel Xeon).", "phonopy, phonon dispersion from given force constants (4 atoms): 1 s on 1 vCPU (Intel Xeon).", "Together these used 2.1 vCPU-hours."]}}